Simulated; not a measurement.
{"formula": "Y3Ag3TiS8", "space_group": "R-3m", "property": "large polarons", "method": {"name": "r²SCAN, by Fröhlich's model and Feynman's solution of it, from the band masses, the Born charges and the vibrations at Γ", "program": "dft", "known_error": "In our tests on six simple semiconductors and halides, the electrons' coupling lay within 20% of the value that follows from measurements in five (listed by Devreese, arXiv:cond-mat/0004497) and was half of it in CuCl (whose measured phonon we took from memory), and holes, edges of d or f bands and compounds of Pb, Bi or Po weren't tested."}, "notes": ["Masses are in electron masses, at the polar phonons' energy from each band edge, and α is the Fröhlich coupling. The model leaves out short-range forces, which can trap a carrier whatever its α.", "Here k is in the reciprocal vectors of the cell that is given.", "The remaining notes are on the crystal's structure and ground state.", "r²SCAN puts Cu's and Ag's filled d levels too high, so such a compound's gap is typically 0.6 to 1.1 eV too narrow, and can close."], "caution": "Some of these results are doubtful; see the notes after them.", "values": {"electron_frohlich_coupling": null, "electron_polaron_binding_meV": null, "electron_polaron_mass_m_e": null, "hole_frohlich_coupling": null, "hole_polaron_binding_meV": null, "hole_polaron_mass_m_e": null, "mean_longitudinal_polar_phonon_meV": null}, "structure": {"cell": {"a": 7.798, "c": 18.936}, "sites": [["Ag", "9d", 0.5, 0, 0.5], ["Y", "9e", 0.5, 0, 0], ["Ti", "3a", 0, 0, 0], ["S", "6c", 0, 0, 0.2527], ["S", "18h", 0.1522, 0.8478, 0.0742]], "relaxed_in": "r²SCAN", "starting_structure": "a calculated one from the Alexandria database"}, "ground_state": {"method": "r²SCAN", "program": "dft", "energy_above_hull_meV_per_atom": 65, "magnetic_order": "none"}, "notes_on_the_results": {"notes": ["A vibration at Γ is too near zero to tell whether the crystal would distort. It lies at 14i cm⁻¹, and its kinetic energy is 98% Ag.", "ε∞ is 7.53. What follows is for the undistorted crystal, and leaves out any vibration that stays imaginary with the long wave's own field. By the others, 1/ε∞ − 1/ε₀, as a mean over directions, is 0.101. The longitudinal polar modes that screen most lie between 13 and 40 meV. Of all this, only ε∞ counts as a value.", "Electrons, at the zone-boundary point k = (0, 0, 1.5): the conductivity mass is 1.5, and α uses ⟨√m⟩² = 1.6. Summed over the polar modes, α is 2.73, and with a mean phonon of 30 meV the length √(ħ/2mω) is 9.0 Å. The polaron is bound by 85.9 meV, and its mass is 2.7. None of these numbers for the electrons counts as a value, since the crystal may distort, and since in r²SCAN another valley at a point near k = (0, 0.5, 1), or a flat stretch of the band, lies within 0.05 eV of their edge, and the model leaves that out.", "Holes, at the zone-boundary point k = (0.5, 0, 0.5): the conductivity mass is 0.63, and α uses ⟨√m⟩² = 0.81. Summed over the polar modes, α is 1.97, and with a mean phonon of 31 meV the length √(ħ/2mω) is 12.4 Å. The polaron is bound by 62.0 meV, and its mass is 1.0. With the band's anisotropy, the coupling is taken to add to the polaron's mass as α = 2.44 would in a round band. By direction and band, the masses run from about 0.31 to 2.1 or more, so one mass stands for them only roughly. None of these numbers for the holes counts as a value, since the crystal may distort.", "With so narrow a calculated gap, ε∞ and a light band's mass can be far off, and the polarons' values with them."]}, "run_times": {"this_property": ["r²SCAN DFPT Γ-point phonons, permittivity and Born charges with their ground state (15 atoms, 4×4×4 k-mesh, further k-points of its own for the field's response): 91 s on 16 vCPUs (Intel Xeon).", "r²SCAN single point with band energies, 2 runs (15 atoms, 4×4×4 k-mesh): 6 s (bands at 98 k-points) and 25 s (bands at 56 k-points) on 16 vCPUs.", "r²SCAN single point with band energies, 5 runs (15 atoms, 4×4×4 k-mesh): from 13 s (bands at 3 k-points) to 21 s (bands at 1 k-point) on 4 vCPUs (Intel Xeon), summing to 90 s.", "Together these used 39 vCPU-minutes."]}}